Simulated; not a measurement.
{"formula": "Sc2O3", "space_group": "Ia-3", "property": "the elastic constants, and the bulk, shear and Young's moduli", "method": {"name": "small strains, starting from the crystal as relaxed in RPBE", "program": "our DFT code", "run_in": "RPBE", "as_run": ["Our DFT code strained the relaxed crystal, in RPBE."], "in_general": "The cell is strained slightly along each independent direction, its atoms are relaxed, and the elastic constants are read from the stresses, in the ground state's own method and magnetic order. The moduli are Hill's means for a dense polycrystal at 0 K. They say how a perfect crystal gives at first, and nothing of when it yields or breaks. Our DFT code, VASP or ABINIT gives the forces and stresses, and our own scripts fit the constants to them. Outside our DFT code they also relax the atoms, and they correct VASP's stress for its cutoff."}, "notes": ["Our DFT code strained the relaxed crystal, in RPBE."], "structure": {"cell": {"a": 9.979}, "sites": [["Sc", "8a", 0, 0, 0], ["Sc", "24d", 0.2863, 0, 0.25], ["O", "48e", 0.0955, 0.1413, 0.6314]], "relaxed_in": "RPBE", "starting_structure": "a measured one from the Crystallography Open Database"}, "values": {"bulk_modulus_in_GPa": 155, "shear_modulus_in_GPa": 77, "Young's_modulus_in_GPa": 197}, "notes_on_the_results": {"notes": ["Elastic constants in GPa (atoms relaxed under strains of about 1%): C₁₁ = 251, C₁₂ = 106, C₄₄ = 79.4.", "A polycrystal, by Hill's mean: bulk modulus 155 GPa, shear modulus 76.6 GPa, Young's modulus 197 GPa, Poisson's ratio 0.29."]}, "run_times": {"this_calculation": ["Our DFT code, RPBE relaxation in a fixed cell for the elastic constants, 3 runs (40 atoms, 32 k-points): from 4 s (1 step) to 31 s (5 steps) on 16 vCPUs (AMD EPYC), summing to 65 s."]}}